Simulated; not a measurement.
{"formula": "Rb2Ni3RhF12", "space_group": "R-3m", "property": "band gap", "method": {"name": "HSE06, without phonons or spin–orbit coupling", "program": "dft", "known_error": "In our tests HSE06 and r²SCAN disagreed on which magnets are half-metals, as on Co₂MnSi and Co₂FeSi, and we have no test of one spin's gap against measurement."}, "notes": ["HSE06 exaggerates a metal's splitting of the spins, and can make a half-metal of one that really has no such gap, or no moments.", "The calculation keeps the crystal's symmetry, so it could miss a gap that needs orbitals or charges to order, or atoms to pair.", "Spin–orbit coupling, which is left out, can open a gap in a partly filled 4d or 5d shell.", "The remaining notes are on the crystal's structure and ground state.", "r²SCAN+U can choose the wrong magnetic order, or give one to a crystal that really has none."], "caution": "The crystal's structure or ground state is in some doubt; see the notes after the results.", "structure": {"cell": {"a": 7.167, "c": 18.069}, "sites": [["Rb", "6c", 0, 0, 0.3883], ["Ni", "9d", 0.5, 0, 0.5], ["Rh", "3a", 0, 0, 0], ["F", "18h", 0.1335, 0.8665, 0.9433], ["F", "18h", 0.1319, 0.8681, 0.1886]], "relaxed_in": "r²SCAN+U (U = 2.4 eV on Ni)", "starting_structure": "a calculated one from the Alexandria database"}, "values": {"band_gap_eV": 0.0, "gap_of_one_spin_eV": 4.61, "sizes_of_the_largest_moments_within_atomic_spheres_μB": {"Ni": 1.58}}, "ground_state": {"method": "r²SCAN+U", "program": "dft", "energy_above_hull_meV_per_atom": 51, "band_gap_eV": 0.0, "magnetic_order": "ferromagnetic"}, "notes_on_the_results": {"notes": ["The bands touch, cross or nearly do, so any gap is under 0.05 eV.", "The band edges aren't followed once the gap has closed, so how far the bands overlap or have crossed is unknown.", "It is a half-metal in HSE06: the minority spin has a gap of 4.61 eV, with the Fermi level about 0.4 eV above the gap's lower edge.", "In r²SCAN+U it is a half-metal too.", "The remaining notes are on the crystal's structure and ground state.", "The ground state's Fermi level lies about 0.4 eV below a gap of about 2.1 eV, with 1 hole between them for every 18 atoms.", "The crystal comes out as a metal with its U, which suits insulators: a U favours moments, and an order of charges or orbitals that would open a gap can be missed."]}, "run_times": {"this_property": ["HSE06 single point with band energies (18 atoms, 4×4×4 k-mesh, bands at 3 k-points, spin-polarised): 5.2 min on 16 vCPUs (Intel Xeon).", "HSE06 single point with band energies (18 atoms, 4×4×4 k-mesh, bands at 3 k-points, spin-polarised): 4.4 min on 32 vCPUs (Intel Xeon).", "PBEsol+U single point, 2 runs (18 atoms, 2×2×2 k-mesh, spin-polarised): 11 to 18 s each on 4 vCPUs (Intel Xeon).", "PBEsol+U search for the lowest filling of the orbitals (18 atoms, 2×2×2 k-mesh, spin-polarised, light settings): 42 s on 4 vCPUs (Intel Xeon).", "Together these used 3.8 vCPU-hours."]}}